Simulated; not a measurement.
{"formula": "K2Li4SbAs", "space_group": "Pmm2", "property": "Mössbauer parameters", "of": {"nucleus": "121Sb"}, "method": {"name": "r²SCAN", "program": "dft", "known_error": "In our tests its isomer shifts missed 16 measured ones by 0.5 mm/s on average, and its quadrupole couplings missed 83 measured ones of various elements, three of them Sb's, by 10% in the median."}, "notes": ["The parameters are for atoms at rest. Velocities are for the γ ray of 37.13 keV. The coupling is eQVzz, for the ground level's tabulated quadrupole moment Q of −543 mb (Stone, IAEA, INDC(NDS)-0833, 2021).", "The isomer shift is against InSb, from the density at the nucleus by a straight line that is fitted to the measured shifts of 16 sites. In our tests that line put InSb itself at +0.47 mm/s, and not at zero. How well it ranks similar crystals hasn't been tested.", "Spin–orbit coupling is left out, which can move the gradients at and beside Sb. In our tests it moved some heavy elements' by next to nothing, and Bi's in Bi₂Se₃ by over half.", "Where the asymmetry is near 1, the signs and Vzz's axis say little."], "caution": "The crystal's structure or ground state is in some doubt; see the notes after the results.", "values": {"sites": {"Sb": {"isomer_shift_mm_per_s": 1.76, "quadrupole_coupling_mm_per_s": -4.09, "Vzz_1e21_V_per_m2": 9.33, "asymmetry": 0.88, "Vzz_axis": "along c"}}}, "structure": {"cell": {"a": 4.606, "b": 6.882, "c": 6.422}, "sites": [["K", "1a", 0, 0, 0], ["K", "1d", 0.5, 0.5, 0.2056], ["Li", "2g", 0, 0.1866, 0.4901], ["Li", "2h", 0.5, 0.2915, 0.6853], ["Sb", "1b", 0, 0.5, 0.7661], ["As", "1c", 0.5, 0, 0.4295]], "relaxed_in": "r²SCAN", "starting_structure": "a calculated one from the Open Quantum Materials Database"}, "ground_state": {"method": "r²SCAN", "program": "dft", "energy_above_hull_meV_per_atom": 24, "magnetic_order": "none"}, "notes_on_the_results": {"notes": ["By Löwdin's projections, Sb's valence shell holds 1.67 s and 4.90 p electrons, of which the p orbital along the axis of Vzz holds 1.61 electrons, and the two across it 1.65 each on average. These counts move charge from anions to cations, so they compare only between sites with like neighbours, and to about 0.03 electron. In our tests an imbalance of under 0.2 electron followed the gradient poorly. In a few test crystals an s electron was worth about −19 mm/s of shift, and a p electron +1.", "The remaining notes are on the crystal's structure and ground state.", "Without spin–orbit coupling, a narrow gap in r²SCAN of a compound of Sb, Te, Hg or Tl can be too wide as well as too narrow."]}, "run_times": {"this_property": ["r²SCAN single point with electric field gradients (8 atoms, 200 k-points): 17 s on 4 vCPUs (Intel Xeon).", "r²SCAN single point (8 atoms, 200 k-points): 20 s on 4 vCPUs (Intel Xeon).", "Together these used 2.5 vCPU-minutes."]}}